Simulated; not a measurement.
{"formula": "CsGaS3", "space_group": "P2_1/c", "property": "shifts of the vibrations at Γ with pressure", "method": {"name": "harmonic modes at Γ, from force constants by displacements in r²SCAN+rVV10, in cells with 2% less and more volume, with the shape and atoms relaxed", "program": "The DFT code, with our own scripts for the modes and their slopes", "known_error": "In our tests on 14 insulators without moments, half of 62 measured slopes, all under 10 cm⁻¹ per GPa, were met within 0.4, and nine in ten within 1.1."}, "notes": ["A Grüneisen parameter is −d ln ν/d ln V, and a slope is that times the frequency over the bulk modulus, both at zero pressure and 0 K.", "Under 50 cm⁻¹ neither a Grüneisen parameter nor a slope counts as a value, since a small error in the forces can change them much.", "In our tests, two codes' Grüneisen parameters differed by up to 0.15 for lines above 170 cm⁻¹, and mostly by up to 0.4 for those from 90 to 150, and none under 90 was compared. For a line near 90 cm⁻¹ that pressure softens fast, they were −5.9 and −4.4.", "Polar modes are taken at their transverse frequencies.", "The cell's angles change too, so the axes' changes needn't add up to the volume's.", "The remaining notes are on the crystal's structure and ground state.", "The gap in r²SCAN+rVV10 is typically 20 to 30% too narrow, by our tests."], "structure": {"cell": {"a": 7.489, "b": 12.443, "c": 6.373, "beta": 107.95}, "sites": [["Cs", "4e", 0.2444, 0.0829, 0.2112], ["Ga", "4e", 0.3136, 0.7278, 0.3623], ["S", "4e", 0.0554, 0.6733, 0.8678], ["S", "4e", 0.1977, 0.5818, 0.1453], ["S", "4e", 0.4882, 0.6724, 0.6992]], "relaxed_in": "r²SCAN+rVV10", "starting_structure": "a calculated one from the Materials Project"}, "values": {"highest_mode_slope_cm-1_per_GPa": 2.9, "highest_mode_gruneisen_parameter": 0.1, "least_gruneisen_parameter_of_modes_from_50_cm-1": 0.08, "modes": [{"frequency_cm-1": 31, "symmetry": "Au", "allowed_in": "infrared", "gruneisen_parameter": null, "slope_cm-1_per_GPa": null, "kinetic_energy_and_motion": "Cs 90%"}, {"frequency_cm-1": 33, "symmetry": "Ag", "allowed_in": "Raman", "gruneisen_parameter": null, "slope_cm-1_per_GPa": null, "kinetic_energy_and_motion": "S 51%, Ga 43%"}, {"frequency_cm-1": 38, "symmetry": "Ag", "allowed_in": "Raman", "gruneisen_parameter": null, "slope_cm-1_per_GPa": null, "kinetic_energy_and_motion": "Cs 84%"}, {"frequency_cm-1": 40, "symmetry": "Bg", "allowed_in": "Raman", "gruneisen_parameter": null, "slope_cm-1_per_GPa": null, "kinetic_energy_and_motion": "Cs 97%"}, {"frequency_cm-1": 40, "symmetry": "Ag", "allowed_in": "Raman", "gruneisen_parameter": null, "slope_cm-1_per_GPa": null, "kinetic_energy_and_motion": "Cs 59%, S 22%, Ga 20%"}, {"frequency_cm-1": 43, "symmetry": "Bu", "allowed_in": "infrared", "gruneisen_parameter": null, "slope_cm-1_per_GPa": null, "kinetic_energy_and_motion": "Cs 56%, S 24%, Ga 20%"}, {"frequency_cm-1": 43, "symmetry": "Au", "allowed_in": "infrared", "gruneisen_parameter": null, "slope_cm-1_per_GPa": null, "kinetic_energy_and_motion": "Cs 89%"}, {"frequency_cm-1": 45, "symmetry": "Bg", "allowed_in": "Raman", "gruneisen_parameter": null, "slope_cm-1_per_GPa": null, "kinetic_energy_and_motion": "Cs 89%"}, {"frequency_cm-1": 53, "symmetry": "Ag", "allowed_in": "Raman", "gruneisen_parameter": 1.5, "slope_cm-1_per_GPa": 4.9, "kinetic_energy_and_motion": "Cs 85%"}, {"frequency_cm-1": 60, "symmetry": "Bg", "allowed_in": "Raman", "gruneisen_parameter": 2.1, "slope_cm-1_per_GPa": 7.6, "kinetic_energy_and_motion": "Cs 95%"}, {"frequency_cm-1": 64, "symmetry": "Bu", "allowed_in": "infrared", "gruneisen_parameter": 2.4, "slope_cm-1_per_GPa": 9.4, "kinetic_energy_and_motion": "Cs 71%, S 15%"}, {"frequency_cm-1": 71, "symmetry": "Au", "allowed_in": "infrared", "gruneisen_parameter": 1.9, "slope_cm-1_per_GPa": 8.4, "kinetic_energy_and_motion": "Cs 54%, S 34%"}, {"frequency_cm-1": 71, "symmetry": "Bg", "allowed_in": "Raman", "gruneisen_parameter": 1.7, "slope_cm-1_per_GPa": 7.4, "kinetic_energy_and_motion": "S 51%, Ga 45%"}, {"frequency_cm-1": 72, "symmetry": "Bu", "allowed_in": "infrared", "gruneisen_parameter": 1.4, "slope_cm-1_per_GPa": 6.4, "kinetic_energy_and_motion": "Cs 80%"}, {"frequency_cm-1": 72, "symmetry": "Bg", "allowed_in": "Raman", "gruneisen_parameter": 2.3, "slope_cm-1_per_GPa": 10.4, "kinetic_energy_and_motion": "S 83%"}, {"frequency_cm-1": 73, "symmetry": "Ag", "allowed_in": "Raman", "gruneisen_parameter": 2.4, "slope_cm-1_per_GPa": 10.6, "kinetic_energy_and_motion": "Cs 61%, S 23%, Ga 16%"}, {"frequency_cm-1": 76, "symmetry": "Au", "allowed_in": "infrared", "gruneisen_parameter": 2.0, "slope_cm-1_per_GPa": 9.3, "kinetic_energy_and_motion": "S 59%, Ga 23%, Cs 18%"}, {"frequency_cm-1": 93, "symmetry": "Au", "allowed_in": "infrared", "gruneisen_parameter": 0.9, "slope_cm-1_per_GPa": 5.3, "kinetic_energy_and_motion": "S 78%, Ga 21%"}, {"frequency_cm-1": 94, "symmetry": "Bg", "allowed_in": "Raman", "gruneisen_parameter": 0.8, "slope_cm-1_per_GPa": 5.0, "kinetic_energy_and_motion": "S 65%, Ga 25%"}, {"frequency_cm-1": 98, "symmetry": "Bu", "allowed_in": "infrared", "gruneisen_parameter": 0.6, "slope_cm-1_per_GPa": 3.8, "kinetic_energy_and_motion": "Ga 49%, S 49%"}, {"frequency_cm-1": 102, "symmetry": "Ag", "allowed_in": "Raman", "gruneisen_parameter": 0.6, "slope_cm-1_per_GPa": 3.5, "kinetic_energy_and_motion": "Ga 53%, S 47%"}, {"frequency_cm-1": 129, "symmetry": "Ag", "allowed_in": "Raman", "gruneisen_parameter": 1.0, "slope_cm-1_per_GPa": 8.2, "kinetic_energy_and_motion": "S 92%"}, {"frequency_cm-1": 130, "symmetry": "Bu", "allowed_in": "infrared", "gruneisen_parameter": 0.9, "slope_cm-1_per_GPa": 7.5, "kinetic_energy_and_motion": "S 94%"}, {"frequency_cm-1": 138, "symmetry": "Bg", "allowed_in": "Raman", "gruneisen_parameter": 0.5, "slope_cm-1_per_GPa": 4.2, "kinetic_energy_and_motion": "S 59%, Ga 40%"}, {"frequency_cm-1": 139, "symmetry": "Au", "allowed_in": "infrared", "gruneisen_parameter": 0.5, "slope_cm-1_per_GPa": 4.1, "kinetic_energy_and_motion": "S 61%, Ga 39%"}, {"frequency_cm-1": 140, "symmetry": "Bu", "allowed_in": "infrared", "gruneisen_parameter": 0.8, "slope_cm-1_per_GPa": 7.1, "kinetic_energy_and_motion": "S 82%, Ga 17%"}, {"frequency_cm-1": 141, "symmetry": "Ag", "allowed_in": "Raman", "gruneisen_parameter": 0.8, "slope_cm-1_per_GPa": 6.8, "kinetic_energy_and_motion": "S 83%, Ga 16%"}, {"frequency_cm-1": 157, "symmetry": "Au", "allowed_in": "infrared", "gruneisen_parameter": 0.6, "slope_cm-1_per_GPa": 5.6, "kinetic_energy_and_motion": "S 94%"}, {"frequency_cm-1": 158, "symmetry": "Bg", "allowed_in": "Raman", "gruneisen_parameter": 0.5, "slope_cm-1_per_GPa": 5.0, "kinetic_energy_and_motion": "S 95%"}, {"frequency_cm-1": 164, "symmetry": "Ag", "allowed_in": "Raman", "gruneisen_parameter": 0.4, "slope_cm-1_per_GPa": 3.9, "kinetic_energy_and_motion": "S 86%"}, {"frequency_cm-1": 166, "symmetry": "Bu", "allowed_in": "infrared", "gruneisen_parameter": 0.4, "slope_cm-1_per_GPa": 4.5, "kinetic_energy_and_motion": "S 87%"}, {"frequency_cm-1": 174, "symmetry": "Au", "allowed_in": "infrared", "gruneisen_parameter": 0.48, "slope_cm-1_per_GPa": 5.2, "kinetic_energy_and_motion": "S 84%, Ga 15%"}, {"frequency_cm-1": 180, "symmetry": "Bg", "allowed_in": "Raman", "gruneisen_parameter": 0.47, "slope_cm-1_per_GPa": 5.2, "kinetic_energy_and_motion": "S 87%"}, {"frequency_cm-1": 181, "symmetry": "Bu", "allowed_in": "infrared", "gruneisen_parameter": 0.29, "slope_cm-1_per_GPa": 3.3, "kinetic_energy_and_motion": "S 70%, Ga 30%"}, {"frequency_cm-1": 181, "symmetry": "Ag", "allowed_in": "Raman", "gruneisen_parameter": 0.31, "slope_cm-1_per_GPa": 3.5, "kinetic_energy_and_motion": "S 71%, Ga 28%"}, {"frequency_cm-1": 185, "symmetry": "Au", "allowed_in": "infrared", "gruneisen_parameter": 0.08, "slope_cm-1_per_GPa": 0.9, "kinetic_energy_and_motion": "Ga 62%, S 38%"}, {"frequency_cm-1": 187, "symmetry": "Bg", "allowed_in": "Raman", "gruneisen_parameter": 0.13, "slope_cm-1_per_GPa": 1.5, "kinetic_energy_and_motion": "Ga 57%, S 43%"}, {"frequency_cm-1": 309, "symmetry": "Bu", "allowed_in": "infrared", "gruneisen_parameter": 0.24, "slope_cm-1_per_GPa": 4.7, "kinetic_energy_and_motion": "S 83%, Ga 17%"}, {"frequency_cm-1": 312, "symmetry": "Ag", "allowed_in": "Raman", "gruneisen_parameter": 0.27, "slope_cm-1_per_GPa": 5.3, "kinetic_energy_and_motion": "S 81%, Ga 19%"}, {"frequency_cm-1": 318, "symmetry": "Bu", "allowed_in": "infrared", "gruneisen_parameter": 0.2, "slope_cm-1_per_GPa": 4.0, "kinetic_energy_and_motion": "S 84%, Ga 16%"}, {"frequency_cm-1": 319, "symmetry": "Ag", "allowed_in": "Raman", "gruneisen_parameter": 0.23, "slope_cm-1_per_GPa": 4.5, "kinetic_energy_and_motion": "S 87%"}, {"frequency_cm-1": 320, "symmetry": "Au", "allowed_in": "infrared", "gruneisen_parameter": 0.27, "slope_cm-1_per_GPa": 5.4, "kinetic_energy_and_motion": "S 89%"}, {"frequency_cm-1": 321, "symmetry": "Bg", "allowed_in": "Raman", "gruneisen_parameter": 0.2, "slope_cm-1_per_GPa": 4.0, "kinetic_energy_and_motion": "S 92%"}, {"frequency_cm-1": 331, "symmetry": "Au", "allowed_in": "infrared", "gruneisen_parameter": 0.19, "slope_cm-1_per_GPa": 3.9, "kinetic_energy_and_motion": "S 78%, Ga 22%"}, {"frequency_cm-1": 334, "symmetry": "Bg", "allowed_in": "Raman", "gruneisen_parameter": 0.2, "slope_cm-1_per_GPa": 4.2, "kinetic_energy_and_motion": "S 78%, Ga 22%"}, {"frequency_cm-1": 338, "symmetry": "Ag", "allowed_in": "Raman", "gruneisen_parameter": 0.19, "slope_cm-1_per_GPa": 3.9, "kinetic_energy_and_motion": "S 78%, Ga 22%"}, {"frequency_cm-1": 339, "symmetry": "Bu", "allowed_in": "infrared", "gruneisen_parameter": 0.24, "slope_cm-1_per_GPa": 5.0, "kinetic_energy_and_motion": "S 78%, Ga 22%"}, {"frequency_cm-1": 344, "symmetry": "Au", "allowed_in": "infrared", "gruneisen_parameter": 0.21, "slope_cm-1_per_GPa": 4.4, "kinetic_energy_and_motion": "S 67%, Ga 33%"}, {"frequency_cm-1": 356, "symmetry": "Bg", "allowed_in": "Raman", "gruneisen_parameter": 0.23, "slope_cm-1_per_GPa": 5.1, "kinetic_energy_and_motion": "S 67%, Ga 33%"}, {"frequency_cm-1": 358, "symmetry": "Bu", "allowed_in": "infrared", "gruneisen_parameter": 0.27, "slope_cm-1_per_GPa": 6.0, "kinetic_energy_and_motion": "S 61%, Ga 39%"}, {"frequency_cm-1": 361, "symmetry": "Ag", "allowed_in": "Raman", "gruneisen_parameter": 0.26, "slope_cm-1_per_GPa": 5.8, "kinetic_energy_and_motion": "S 61%, Ga 39%"}, {"frequency_cm-1": 372, "symmetry": "Au", "allowed_in": "infrared", "gruneisen_parameter": 0.35, "slope_cm-1_per_GPa": 8.1, "kinetic_energy_and_motion": "S 68%, Ga 32%"}, {"frequency_cm-1": 376, "symmetry": "Bg", "allowed_in": "Raman", "gruneisen_parameter": 0.36, "slope_cm-1_per_GPa": 8.5, "kinetic_energy_and_motion": "S 66%, Ga 34%"}, {"frequency_cm-1": 488, "symmetry": "Ag", "allowed_in": "Raman", "gruneisen_parameter": 0.11, "slope_cm-1_per_GPa": 3.2, "kinetic_energy_and_motion": "S 100%; stretches S–S"}, {"frequency_cm-1": 489, "symmetry": "Bu", "allowed_in": "infrared", "gruneisen_parameter": 0.11, "slope_cm-1_per_GPa": 3.4, "kinetic_energy_and_motion": "S 100%; stretches S–S"}, {"frequency_cm-1": 490, "symmetry": "Bg", "allowed_in": "Raman", "gruneisen_parameter": 0.09, "slope_cm-1_per_GPa": 2.9, "kinetic_energy_and_motion": "S 100%; stretches S–S"}, {"frequency_cm-1": 490, "symmetry": "Au", "allowed_in": "infrared", "gruneisen_parameter": 0.1, "slope_cm-1_per_GPa": 2.9, "kinetic_energy_and_motion": "S 100%; stretches S–S"}], "bulk_modulus_GPa": 16, "percent_change_of_axes_for_1_percent_of_volume": {"a": 0.44, "b": 0.29, "c": 0.26}}, "ground_state": {"method": "r²SCAN+rVV10", "program": "dft", "energy_above_hull_meV_per_atom": 13, "magnetic_order": "none"}, "notes_on_the_results": {"notes": ["A separate calculation of its harmonic spectrum, by frozen waves, found no imaginary mode at its own wavevectors."]}, "run_times": {"this_property": ["r²SCAN+rVV10 relaxation in a fixed cell, 9 runs (20 atoms, 90 k-points): from 19 s (1 step) to 46 s (7 steps) on 16 vCPUs (AMD EPYC), summing to 4.6 min.", "r²SCAN+rVV10 finite-difference Γ-point phonons with their ground state, 3 runs (20 atoms, 40 k-points): 4.9 to 7.0 min each on 16 vCPUs (Intel Xeon), summing to 18 min.", "Together these used 6.0 vCPU-hours."]}}